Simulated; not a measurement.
{"formula": "Nb2Co3Ir3", "space_group": "Pm", "property": "electric field gradients and quadrupole couplings", "method": {"name": "r²SCAN", "program": "dft", "known_error": "These runs use the DFT code's usual PAW data, as the ground state did."}, "notes": ["The gradients are for atoms at rest. Vzz is the tensor's principal value of largest size. A coupling is the size of eQVzz/h, for the isotope's tabulated quadrupole moment Q (Stone, IAEA, INDC(NDS)-0833, 2021). A site's number counts its element's sites in the structure's order.", "Spin–orbit coupling is left out, which can move the gradients at and beside Ir. In our tests it moved some heavy elements' by next to nothing, and Bi's in Bi₂Se₃ by over half.", "The gradients are those of the magnetic state, whose order, uneven filling of the orbitals or slight distortion can give a site a gradient or an asymmetry that the structure's symmetry forbids. Where it makes a site's atoms differ, the largest is given. An NQR line leaves out the hyperfine field of that order, which would split it.", "The remaining notes are on the crystal's structure and ground state.", "r²SCAN puts the magnetic metals Cr, Fe and Co too low in energy beside many of their compounds, so one that has been made can seem unstable, most of all where that element is among its competing phases.", "r²SCAN can give a metal moments that are too large, or that the real one lacks, and can choose the wrong order."], "caution": "Some of these results are doubtful; see the notes after them.", "structure": {"cell": {"a": 5.387, "b": 4.343, "c": 5.401, "beta": 119.8}, "sites": [["Nb", "1a", 0, 0, 0], ["Nb", "1b", 0.3277, 0.5, 0.6626], ["Co", "1a", 0.5021, 0, 0.0049], ["Co", "1a", 0.9903, 0, 0.493], ["Co", "1b", 0.342, 0.5, 0.1708], ["Ir", "1a", 0.4929, 0, 0.4793], ["Ir", "1b", 0.8153, 0.5, 0.1628], ["Ir", "1b", 0.8351, 0.5, 0.6567]], "relaxed_in": "r²SCAN", "starting_structure": "a calculated one from the Open Quantum Materials Database"}, "values": {"sites": {"Nb1": {"Vzz_1e21_V_per_m2": 5.05, "asymmetry": 0.79, "isotope": "93Nb", "quadrupole_coupling_size_MHz": 39.1, "highest_NQR_line_MHz": 6.17}, "Nb2": {"Vzz_1e21_V_per_m2": 2.5, "asymmetry": 0.95, "isotope": "93Nb", "quadrupole_coupling_size_MHz": 19.3, "highest_NQR_line_MHz": 2.97}, "Co1": {"Vzz_1e21_V_per_m2": 1.7, "asymmetry": 0.48, "isotope": "59Co", "quadrupole_coupling_size_MHz": 17.3, "highest_NQR_line_MHz": 3.62}, "Co2": {"Vzz_1e21_V_per_m2": -1.64, "asymmetry": 0.92, "isotope": "59Co", "quadrupole_coupling_size_MHz": 16.6, "highest_NQR_line_MHz": 3.24}, "Co3": {"Vzz_1e21_V_per_m2": 2.55, "asymmetry": 0.11, "isotope": "59Co", "quadrupole_coupling_size_MHz": 25.9, "highest_NQR_line_MHz": 5.54}, "Ir1": {"Vzz_1e21_V_per_m2": -13.4, "asymmetry": 0.53, "Vzz_axis": "along b", "isotope": "191Ir", "quadrupole_coupling_size_MHz": 264, "highest_NQR_line_MHz": 138}, "Ir2": {"Vzz_1e21_V_per_m2": 12.5, "asymmetry": 0.1, "Vzz_axis": "at 35° to its shortest bond (to Co)", "isotope": "191Ir", "quadrupole_coupling_size_MHz": 247, "highest_NQR_line_MHz": 124}, "Ir3": {"Vzz_1e21_V_per_m2": 13.9, "asymmetry": 0.52, "Vzz_axis": "at 83° to its shortest bond (to Ir)", "isotope": "191Ir", "quadrupole_coupling_size_MHz": 275, "highest_NQR_line_MHz": 143}}}, "ground_state": {"method": "r²SCAN", "program": "dft", "energy_above_hull_meV_per_atom": 14, "magnetic_order": "antiferromagnetic"}, "notes_on_the_results": {"notes": ["By Löwdin's projections in the DFT code, Ir1's d orbitals hold 7.95 electrons, and dxy + dx²−y² − (dxz + dyz)/2 − dz² is +0.03, with z along the axis of Vzz; Ir2's d orbitals hold 7.96 electrons, and dxy + dx²−y² − (dxz + dyz)/2 − dz² is 0.00, with z along the axis of Vzz; Ir3's d orbitals hold 7.93 electrons, and dxy + dx²−y² − (dxz + dyz)/2 − dz² is +0.01, with z along the axis of Vzz. These counts move charge from anions to cations, so they compare only between sites with like neighbours, and to about 0.03 electron. A positive imbalance makes Vzz more positive, but uneven p orbitals, which aren't counted, often outweigh it.", "The gradient at Ir1, Ir2 and Ir3 is less sure than the known error says.", "At Nb1, Nb2, Co1, Co2 and Co3, a coarser mesh of k-points may change the gradient by up to a quarter, or by 0.04 × 10²¹ V/m² where it is small.", "Where the asymmetry is near 1, Vzz's sign and axis say little."]}, "run_times": {"this_property": ["r²SCAN single point with electric field gradients (16 atoms, 880 k-points, spin-polarised): 3.4 min on 16 vCPUs (Intel Xeon).", "r²SCAN single point with electric field gradients on a coarser k-mesh as a check (16 atoms, 392 k-points, spin-polarised): 3.7 min on 16 vCPUs (Intel Xeon).", "r²SCAN single point (16 atoms, 392 k-points, spin-polarised): 3.6 min on 16 vCPUs (AMD EPYC).", "Together these used 2.8 vCPU-hours."]}}